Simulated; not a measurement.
{"formula": "LiBaPuS3", "space_group": "Cmcm", "property": "band gap", "method": {"name": "HSE06, without phonons or spin–orbit coupling", "program": "dft", "known_error": "We have no test on such magnets, and in our tests on four magnetic dioxides of actinides HSE06 missed the measured gap by 0.3 eV on average."}, "notes": ["Whether the gap is direct is judged in the zone of the magnetic cell, which is twice as large as the crystal's primitive cell and folds its bands.", "HSE06 with spin–orbit coupling isn't set up here for magnets.", "Spin–orbit coupling, which is left out, splits a partly filled f shell, and may change this gap markedly.", "The remaining notes are on the crystal's structure and ground state.", "A partly filled 5f shell has several states in r²SCAN, and a calculation can end in one that is up to 0.1 eV per atom above the lowest, with another gap and another ranking of the magnetic orders.", "r²SCAN puts the filled 5f levels of plutonium too high and the empty ones too low, so the real gap may be much wider than r²SCAN's.", "The ground state's two gaps alone don't show whether spin–orbit coupling has inverted the bands.", "r²SCAN can choose the wrong magnetic order, or give one to a crystal that really has none."], "caution": "The crystal's structure or ground state is in some doubt; see the notes after the results.", "structure": {"cell": {"a": 4.186, "b": 13.483, "c": 10.507}, "sites": [["Li", "4c", 0, 0.4726, 0.25], ["Ba", "4c", 0, 0.7458, 0.25], ["Pu", "4a", 0, 0, 0], ["S", "4c", 0, 0.068, 0.25], ["S", "8f", 0, 0.3692, 0.0652]], "relaxed_in": "r²SCAN", "starting_structure": "a calculated one from the Open Quantum Materials Database"}, "values": {"band_gap_eV": 1.74, "gap_type": "indirect", "least_direct_gap_eV": 2.0, "band_gap_with_spin_orbit_eV": null}, "ground_state": {"method": "r²SCAN", "program": "dft", "energy_above_hull_meV_per_atom": 0, "band_gap_eV": 0.7, "band_gap_with_spin_orbit_eV": 0.51, "magnetic_order": "antiferromagnetic", "kind_of_order_is_decided_in_this_method": false}, "notes_on_the_results": {"notes": ["The remaining notes are on the crystal's structure and ground state.", "The ground state's moments on plutonium are the spins alone, without the orbital moments that spin–orbit coupling brings. The real moments on plutonium, and their order, may be quite different, or they may vanish."]}, "run_times": {"this_property": ["HSE06 single point with band energies (24 atoms, 15 k-points, bands at 9 k-points, spin-polarised): 24 min on 16 vCPUs (Intel Xeon).", "HSE06 single point with band energies (24 atoms, 15 k-points, bands at 9 k-points, spin-polarised): 11 min on 32 vCPUs (Intel Xeon).", "PBEsol+U single point, 2 runs (24 atoms, 12 k-points, spin-polarised): 50 s to 2.6 min each on 4 vCPUs (Intel Xeon).", "PBEsol+U search for the lowest filling of the orbitals (24 atoms, 12 k-points, spin-polarised, light settings): 4.8 min on 4 vCPUs (Intel Xeon).", "Together these used 13 vCPU-hours."]}}